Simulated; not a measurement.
{"formula": "C18H12BrNO3", "space_group": "P1", "property": "spin–orbit splittings at the band edges", "method": {"name": "r²SCAN with spin–orbit coupling", "program": "dft", "known_error": "In our tests on 11 semiconductors with no atom heavier than tellurium, r²SCAN's split-off energies were typically 5% under the measured ones (in Carrier and Wei, arXiv:cond-mat/0403409), while its gaps are usually too narrow, and its spin splittings have had only one test against measurement (Sakano et al., arXiv:1205.3005)."}, "notes": ["The bands, and so the gap, were made self-consistent with spin–orbit coupling, with no atom moved.", "Coordinates of k are in the reciprocal axes of the conventional cell.", "The remaining notes are on the crystal's structure and ground state.", "In a crystal of molecules, the gap in r²SCAN+rVV10 was typically 35 to 45% narrower than by G₀W₀ in our tests."], "caution": "The crystal's structure or ground state is in some doubt; see the notes after the results.", "values": {"r²SCAN_gap_without_the_coupling_eV": 2.3, "r²SCAN_gap_with_the_coupling_eV": 2.3, "valence_top_at": "zone-boundary point k = (0.5, 0, 0)", "conduction_bottom_at": "Γ", "valence_spin_splitting_meV": 0, "valence_spin_splitting_coefficient_α_eV_Å": "under 0.05", "conduction_spin_splitting_meV": 0, "conduction_spin_splitting_coefficient_α_eV_Å": "under 0.05"}, "structure": {"cell": {"a": 9.63, "b": 9.769, "c": 10.229, "alpha": 110.2, "beta": 98.4, "gamma": 116.11}, "sites": [["C", "1a", 0, 0, 0], ["C", "1a", 0.005, 0.7435, 0.8725], ["C", "1a", 0.081, 0.9234, 0.9394], ["C", "1a", 0.2443, 0.7546, 0.6206], ["C", "1a", 0.2686, 0.7049, 0.4833], ["C", "1a", 0.2745, 0.0841, 0.4517], ["C", "1a", 0.2799, 0.1783, 0.3748], ["C", "1a", 0.3577, 0.4262, 0.9324], ["C", "1a", 0.3388, 0.1667, 0.6066], ["C", "1a", 0.3467, 0.3542, 0.4532], ["C", "1a", 0.3733, 0.8915, 0.7478], ["C", "1a", 0.4104, 0.4367, 0.6082], ["C", "1a", 0.409, 0.3438, 0.6859], ["C", "1a", 0.4213, 0.792, 0.4745], ["C", "1a", 0.484, 0.4298, 0.8548], ["C", "1a", 0.5245, 0.699, 0.9917], ["C", "1a", 0.5319, -0.0136, 0.743], ["C", "1a", 0.5559, 0.9338, 0.6034], ["C", "1a", 0.6011, 0.6206, 0.9251], ["C", "1a", 0.6006, 0.8779, 0.0637], ["C", "1a", 0.6649, 0.1311, 0.8726], ["C", "1a", 0.7159, 0.0269, 0.6028], ["C", "1a", 0.7563, 0.9763, 0.0651], ["C", "1a", 0.7606, 0.7165, 0.9254], ["C", "1a", 0.7739, 0.7456, 0.5132], ["C", "1a", 0.7853, -0.0026, 0.4806], ["C", "1a", 0.7807, 0.5977, 0.4619], ["C", "1a", 0.7965, 0.8384, 0.4328], ["C", "1a", 0.8199, 0.2177, 0.8673], ["C", "1a", 0.8113, 0.5424, 0.3308], ["C", "1a", 0.8287, 0.7834, 0.3022], ["C", "1a", 0.8387, 0.8996, 0.9966], ["C", "1a", 0.8424, 0.1617, 0.7312], ["C", "1a", 0.8358, 0.6362, 0.2512], ["C", "1a", 0.8467, 0.6413, 0.8635], ["C", "1a", 0.9578, 0.1658, 0.5584], ["H", "1a", 0.0589, 0.1563, 0.5303], ["H", "1a", 0.0599, 0.1388, 0.0542], ["H", "1a", 0.0718, 0.685, 0.8289], ["H", "1a", 0.1222, 0.6841, 0.6239], ["H", "1a", 0.2054, 1.0032, 0.9456], ["H", "1a", 0.1649, 0.596, 0.3847], ["H", "1a", 0.2299, 0.3217, 0.8684], ["H", "1a", 0.2208, -0.0534, 0.3919], ["H", "1a", 0.2316, 0.1147, 0.2542], ["H", "1a", 0.3351, 0.0931, 0.6661], ["H", "1a", 0.356, 0.9303, 0.8539], ["H", "1a", 0.3517, 0.4281, 0.3938], ["H", "1a", 0.4402, 0.7528, 0.3692], ["H", "1a", 0.4637, 0.5743, 0.6681], ["H", "1a", 0.5393, 0.3636, 0.8856], ["H", "1a", 0.6426, 0.1718, 0.9761], ["H", "1a", 0.7174, -0.0079, 0.3817], ["H", "1a", 0.7492, 0.7869, 0.6154], ["H", "1a", 0.7618, 0.5257, 0.5245], ["H", "1a", 0.7876, 0.5026, 0.8103], ["H", "1a", 0.82, 0.115, 0.1226], ["H", "1a", 0.8166, 0.4272, 0.2917], ["H", "1a", 0.8482, 0.8566, 0.2403], ["H", "1a", 0.8605, 0.595, 0.1491], ["O", "1a", 0.4158, 0.2783, 0.0496], ["O", "1a", 0.3691, 0.5844, 0.98], ["O", "1a", 0.416, 0.5024, 0.191], ["O", "1a", 0.9234, 0.4003, 0.5919], ["O", "1a", 0.9581, 0.2765, 0.3889], ["O", "1a", 0.9921, 0.233, 0.7121], ["N", "1a", 0.4031, 0.4028, 0.0724], ["N", "1a", 0.9472, 0.295, 0.5103], ["Br", "1a", 0.4922, -0.0201, 0.1599], ["Br", "1a", 1.0044, 0.4054, 0.0373]], "relaxed_in": "r²SCAN+rVV10", "starting_structure": "a measured one from the Crystallography Open Database"}, "ground_state": {"method": "r²SCAN+rVV10", "program": "dft", "energy_above_hull_meV_per_atom": 352, "magnetic_order": "none"}, "notes_on_the_results": {"notes": ["Without the coupling, neither edge is a threefold level that lies clear of the other bands, so no split-off energy is given.", "Spins at the valence edge: the band's two branches lie within 1 meV of each other. Near the zone-boundary point k = (0.5, 0, 0) they have no splitting that is linear in k, or one with a coefficient under 0.05 eV Å.", "Spins at the conduction edge: the band's two branches lie within 1 meV of each other. Near Γ they have no splitting that is linear in k, or one with a coefficient under 0.05 eV Å.", "The remaining notes are on the crystal's structure and ground state.", "The crystal's relaxation moved far from the starting structure.", "Its volume ends 7% smaller than in the measured structure from which it began. The calculation leaves out thermal and zero-point expansion."]}, "run_times": {"this_property": ["r²SCAN single point, 2 runs (70 atoms): 39 s (4×4×4 k-mesh) and 42 s (3×3×3 k-mesh) on 16 vCPUs.", "r²SCAN single point with band energies, 3 runs (70 atoms, 3×3×3 k-mesh): from 37 s (bands at 30 k-points) to 2.6 min (bands at 68 k-points) on 16 vCPUs, summing to 4.3 min.", "r²SCAN+SOC single point with band energies (70 atoms, 3×3×3 k-mesh, with a search for the band edges over many further k-points): 6.6 min on 16 vCPUs (Intel Xeon).", "Together these used 3.3 vCPU-hours."]}}